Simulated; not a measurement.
{"formula": "Ba3RuO6", "space_group": "C2/m", "property": "band gap", "method": {"name": "HSE06, without phonons or spin–orbit coupling", "program": "dft", "known_error": "In our one test on a magnet of a 4d or 5d metal HSE06's gap was about 2 eV wider than the measured one, and in 44 magnetic insulators of 3d metals it missed by 0.7 eV on average."}, "notes": ["Whether the gap is direct is judged in the zone of the magnetic cell, which is twice as large as the crystal's primitive cell and folds its bands.", "The remaining notes are on the crystal's structure and ground state.", "Without a U, r²SCAN can turn an insulating oxide or halide with moments into a metal.", "r²SCAN can give a metal moments that are too large, or that the real one lacks, and can choose the wrong order."], "caution": "Some of these results are doubtful; see the notes after them.", "structure": {"cell": {"a": 10.41, "b": 6.051, "c": 6.327, "beta": 123.18}, "sites": [["Ba", "2a", 0, 0, 0], ["Ba", "4i", 0.2393, 0, 0.7227], ["Ru", "2d", 0, 0.5, 0.5], ["O", "4i", 0.2955, 0, 0.2083], ["O", "8j", 0.0558, 0.2745, 0.3479]], "relaxed_in": "r²SCAN", "starting_structure": "a calculated one from the Alexandria database"}, "values": {"band_gap_eV": 1.19, "gap_type": "indirect", "least_direct_gap_eV": 1.26}, "ground_state": {"method": "r²SCAN", "program": "dft", "energy_above_hull_meV_per_atom": 58, "band_gap_eV": 0.0, "magnetic_order": "antiferromagnetic", "kind_of_order_is_decided_in_this_method": false}, "notes_on_the_results": {"notes": ["HSE06 can hold up moments and open a false gap in a compound of a 4d or 5d metal that is really a metal, as many ruthenates and molybdates are.", "The structure was relaxed as a metal's, since r²SCAN leaves it no gap.", "The remaining notes are on the crystal's structure and ground state.", "The magnetic order is undecided, since the lowest states are too close to rank with confidence.", "The ground state leaves out spin–orbit coupling, which is strong on Ru, and can change or remove the moments, and with them the order and any gap."]}, "run_times": {"this_property": ["HSE06 single point with band energies (20 atoms, 50 k-points, bands at 6 k-points, spin-polarised): 16 min on 16 vCPUs (AMD EPYC)."]}}